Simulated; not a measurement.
{"formula": "Cs3HClF", "space_group": "P2_1/m", "property": "relaxed structure and formation energy", "method": {"name": "r²SCAN+rVV10", "program": "dft"}, "notes": ["The hull is built from a list of measured and predicted phases of these elements, in the same method. Most of those were relaxed by a learned potential and then loosely by DFT, which in a few left the potential's cell as it was.", "A label such as Cs1 counts that element's sites, in the structure's order.", "The formation energy is relative to bcc Cs, H₂ molecules, Cl₂ molecules and F₂ molecules.", "Our list of phases has no other structure of this formula, so none was compared.", "The gap in r²SCAN+rVV10 is typically 20 to 30% too narrow, by our tests."], "values": {"formation_energy_eV_per_atom": -1.796, "energy_above_hull_meV_per_atom": 58, "cohesive_energy_eV_per_atom": 2.94, "band_gap_eV": 3.56, "gap_is_direct": false, "least_direct_gap_eV": 3.65, "density_g_per_cm3": 3.82, "volume_Å3_per_atom": 32.94, "magnetic_order": "none", "dimensions_of_bonding": 3, "is_polar": false, "nearest_neighbours_Å": {"Cs–F": 2.75, "Cs–H": 2.97, "Cs–Cl": 3.47}, "neighbours": {"Cs1": "1 F at 2.96 Å, 3 H (1 at 2.97 and 2 at 3.14 Å) and 2 Cl at 3.47 Å", "Cs2": "3 F (2 at 2.81 and 1 at 2.88 Å), 1 H at 3.53 Å and 2 Cl at 3.70 Å [1 more Cl at 4.37 Å]", "Cs3": "1 F at 2.75 Å, 2 H at 3.10 Å and 3 Cl (2 at 3.57 and 1 at 3.73 Å)", "H": "6 Cs (5 at 2.97 to 3.14 and 1 at 3.53 Å)", "Cl": "7 Cs at 3.47 to 3.73 Å", "F": "5 Cs at 2.75 to 2.96 Å"}, "shortest_distances_of_other_pairs_Å": {"Cs–Cs": 3.81}, "lowest_mixture_of_other_formulas": [{"formula": "CsCl", "space_group": "Pm-3m", "share_of_atoms": 0.333, "formation_energy_eV_per_atom": -2.341, "structure_is_from": "the Materials Project"}, {"formula": "CsF", "space_group": "Fm-3m", "share_of_atoms": 0.333, "formation_energy_eV_per_atom": -2.919, "structure_is_from": "the Materials Project"}, {"formula": "CsH", "space_group": "Pm-3m", "share_of_atoms": 0.333, "formation_energy_eV_per_atom": -0.3, "structure_is_from": "the Materials Project"}], "energy_above_that_mixture_meV_per_atom": 58}, "structure": {"cell": {"a": 8.378, "b": 4.87, "c": 10.308, "beta": 109.96}, "sites": [["Cs", "2e", 0.0069, 0.25, 0.3116], ["Cs", "2e", 0.2883, 0.25, 0.9777], ["Cs", "2e", 0.585, 0.25, 0.3759], ["H", "2e", 0.1835, 0.25, 0.6153], ["Cl", "2e", 0.7402, 0.25, 0.7612], ["F", "2e", 0.6471, 0.25, 0.1302]], "relaxed_in": "r²SCAN+rVV10", "before_relaxation": {"source": "a calculated one from the Alexandria database", "space_group": "P2_1/m", "cell": {"a": 8.839, "b": 4.761, "c": 11.081, "beta": 108.44}, "sites": [["Cs", "2e", 0.0083, 0.25, 0.321], ["Cs", "2e", 0.2999, 0.25, 0.9954], ["Cs", "2e", 0.5886, 0.25, 0.3645], ["H", "2e", 0.1795, 0.25, 0.6003], ["Cl", "2e", 0.7358, 0.25, 0.7518], ["F", "2e", 0.6485, 0.25, 0.1275]]}}, "notes_on_the_results": {"notes": ["DFT reaches this structure both by itself and after a learned potential has taken the relaxation's first steps. No distortion of lower symmetry was looked for, except any that an order of spins or orbitals brings, so the crystal may be unstable against one.", "The CsH in the mixture lies 7 meV per atom below a measured form, which is in space group Fm-3m (COD 9008622).", "No moments survive from a start with parallel spins.", "The band gap is indirect, from a point near k = (0.5, 0.43, −0.25) to a point near k = (0.02, 0, −0.27). The least direct gap lies at a point near k = (0.02, 0.02, −0.18). Here k is in the reciprocal axes of the conventional cell."], "on_the_method": {"known_error": "On compounds with a large volume per atom in our tests, it missed measured formation enthalpies by 0.06 eV per atom and volumes by 1.7% on average. Its competing phases and elements may have used any of our builds. Put on one zero, their energies agreed within 0.13 meV per atom in nine of ten, but about one magnetic run in fifty ended in another state."}}, "run_times": {"relaxation_and_ground_state": ["The learned potential PET-MAD, first guess at the structure, which DFT may not use (12 atoms): 11 s on 4 vCPUs (Intel Xeon).", "r²SCAN+rVV10 single point, 2 runs (12 atoms, spin-polarised): 18 s (24 k-points) and 24 s (32 k-points) on 4 vCPUs (Intel Xeon).", "r²SCAN+rVV10 single point (12 atoms, 96 k-points): 10 s on 16 vCPUs (Intel Xeon).", "r²SCAN+rVV10 relaxation, 3 runs (12 atoms): from 7 s (18 k-points, 6 steps) to 29 s (32 k-points, 7 steps) on 16 vCPUs (Intel Xeon), summing to 44 s.", "r²SCAN+rVV10 single point with band energies, 3 runs (12 atoms, 32 k-points): from 10 s (bands at 20 k-points) to 14 s (bands at 75 k-points) on 16 vCPUs (Intel Xeon), summing to 35 s.", "r²SCAN+rVV10 single point with band energies (12 atoms, 32 k-points, bands at 10 k-points): 13 s on 4 vCPUs (Intel Xeon).", "Together these used 28 vCPU-minutes."]}}